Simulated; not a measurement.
{"formula": "Y8Rh3Pt2", "space_group": "Cmmm", "property": "optical response and colour of a metal", "method": {"name": "r²SCAN", "program": "dft", "known_error": "In our tests on 21 metals, its reflectance near 633 nm missed the measured one by 4 percentage points in the median, but by 19 to 28 in copper, TiN and AuAl₂, and in an earlier test by 38 in VN."}, "notes": ["The spectrum is that of independent particles, without local fields or spin–orbit coupling. The free electrons' damping isn't calculated, but taken as 0.1 eV. The transitions between bands are smeared by 0.1 eV, and their lifetimes, which would smooth peaks and dips, are left out.", "A reflectance is a flat surface's at normal incidence, and the colour is that of its mirror reflection in daylight. They and ε are means over polarisations. The film is free-standing and has that mean ε, and the sunlight is AM1.5G. The sphere is far smaller than the wavelength, and a value for a range is a mean over photon energy.", "The lowest plasmon is taken as the first energy at which ε₁ rises through zero with an ε₂ under 2, or under 5 if that zero is sharp. The strongest peak of energy loss can lie far higher. Over 8 eV ε₁ often grazes zero, so the plasmon can be many eV wide, and another zero could have counted. Its energy hasn't been tested against measurement."], "values": {"unscreened_plasma_energy_of_free_electrons_eV": 3.41, "least_unscreened_plasma_energy_over_polarisations_eV": 3.02, "polarisation_of_plasmon_and_onset": "along a", "lowest_plasmon_eV": 11.43, "interband_onset_eV": null, "reflectance_percent": {"450 nm": 37, "550 nm": 50, "633 nm": 54, "650 nm": 55}, "permittivity_at_633_nm": {"ε1": -4.0, "ε2": 14}, "interband_ε2": {"0.5 eV": 52, "0.75 eV": 23, "1 eV": 23, "1.25 eV": 22, "1.5 eV": 20, "2 eV": 14, "3 eV": 8.0, "5 eV": 8.9}, "plasmonic_quality_−ε1/ε2_at_633_nm": 0.28, "colour_CIELAB": {"L*": 76, "a*": 1, "b*": 14, "C*": 14}, "sunlight_absorbed_by_an_opaque_piece_percent": 46, "daylight_through_a_10_nm_film_percent": 38, "width_of_hyperbolic_range_eV": 0.0, "absorption_of_a_small_sphere_in_water_um2_per_um3": {"400 to 700 nm": 25, "700 to 1350 nm": 6.8}, "mean_interband_ε2_from_800_to_2500_nm": 25}, "structure": {"cell": {"a": 9.776, "b": 13.674, "c": 4.799}, "sites": [["Y", "4i", 0, 0.1225, 0], ["Y", "4i", 0, 0.3761, 0], ["Y", "8q", 0.2492, 0.377, 0.5], ["Rh", "2c", 0.5, 0, 0.5], ["Rh", "4g", 0.2517, 0, 0], ["Pt", "4j", 0, 0.2488, 0.5]], "relaxed_in": "r²SCAN", "starting_structure": "a calculated one from the Alexandria database"}, "ground_state": {"method": "r²SCAN", "program": "dft", "energy_above_hull_meV_per_atom": 55, "magnetic_order": "none"}, "notes_on_the_results": {"notes": ["The free electrons' plasma energy is 3.41 eV (3.7 along a, 3.0 along b and 3.5 along c). The plasmon is given for light polarised along a, where the crystal conducts best. That polarisation's ε₁ first rises through zero at 2.48 eV, but with an ε₂ of 7.8 that is too damped to count as a plasmon. The lowest zero that is sharp, or has little loss, is the plasmon at 11.43 eV.", "Up to 8 eV, the mean ε₂ of the transitions between bands has a local peak of 9.2 at 4.8 eV. For light polarised along a, the ε₂ of the transitions between bands is already over 1 at 0.3 eV, the lowest energy that is looked at, so no onset is given. A clear window, in which it stays under 1 just above the plasmon, is looked for only where the plasmon lies under 5 eV.", "At 633 nm, depending on the polarisation, it reflects 53% along a, 56% along b and 55% along c, a contrast of 3 points.", "Between 0.5 and 5 eV, a small sphere of it in water absorbs with its most prominent peak at 3.36 eV, where its cross-section for each volume is 35 μm² per μm³ and ε is 1.2 + 6.7i for the polarisation that absorbs most. By 5 eV that cross-section has risen further, to 49. The sphere's plasmon needs ε₁ near −3.5 and a small ε₂.", "From 1.12 eV to 1.48 eV, ε₁ is negative for one polarisation and positive for another, and that is the widest of several such stretches. But to count as hyperbolic it has to be larger in size than ε₂ in both, and no such range is 0.05 eV wide. Within that stretch it comes nearest at 1.40 eV, where ε is −2.9 + 18i along a, −3.9 + 22i along b and 0.51 + 22i along c."]}, "run_times": {"this_property": ["r²SCAN single point with independent-particle optics (13 atoms, 225 k-points, 244 bands, k·p interpolation between the k-points): 5.9 min on 4 vCPUs (Intel Xeon)."]}}